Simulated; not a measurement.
{"formula": "BaYb(CN2)Cl2", "space_group": "Cm", "property": "relaxed structure and formation energy", "method": {"name": "r²SCAN", "program": "our DFT code", "known_error": "On compounds other than oxides and halides in our tests, it missed measured formation enthalpies by 0.06 eV per atom and volumes by 1.6% on average. Its competing phases and elements may have used any of our builds. Put on one zero, their energies agreed within 0.13 meV per atom in nine of ten, but about one magnetic run in fifty ended in another state."}, "notes": ["A learned potential took the relaxation's first steps, and DFT finished it. No distortion of lower symmetry was looked for, except any that an order of spins or orbitals brings, so the crystal may be unstable against one.", "The values with spin–orbit coupling rest on a further run, with no atom moved. All the others leave it out. In our tests on six compounds, our DFT code and VASP differed by 0.01 eV per atom on average in the coupling's effect on the formation energy.", "The hull is built from a list of measured and predicted phases of these elements, in the same method. Most of those were relaxed by a learned potential and then loosely by DFT, which in a few left the potential's cell as it was.", "A label such as N1 counts that element's sites, in the structure's order.", "The formation energy is relative to bcc Ba, fcc Yb, graphite, N₂ molecules and Cl₂ molecules.", "Our list of phases has no other structure of this formula, so none was compared.", "r²SCAN binds trivalent Yb too weakly, by about 0.6 eV for each Yb atom beyond its usual error, and divalent YbCl₂ by 0.4, in our tests against measurement.", "With spin–orbit coupling a gap in r²SCAN is usually too narrow, so it needn't be nearer the real one than the gap without."], "values": {"formation_energy_eV_per_atom": -1.734, "energy_above_hull_meV_per_atom": 84, "cohesive_energy_eV_per_atom": 5.14, "band_gap_eV": 0.76, "gap_is_direct": false, "least_direct_gap_eV": 0.8, "density_g_per_cm3": 4.68, "volume_Å3_per_atom": 21.35, "magnetic_order": "none", "formation_energy_with_spin_orbit_eV_per_atom": -1.718, "band_gap_with_spin_orbit_eV": 0.34, "least_direct_gap_with_spin_orbit_eV": 0.38, "dimensions_of_bonding": 3, "is_polar": true, "nearest_neighbours_Å": {"C–N": 1.23, "Yb–N": 2.46, "Ba–N": 2.73, "Yb–Cl": 2.85}, "neighbours": {"Ba": "3 N (2 at 2.73 and 1 at 2.83 Å) and 4 Cl (1 at 3.07, 2 at 3.10 and 1 at 3.18 Å)", "Yb": "3 N (1 at 2.46 and 2 at 2.51 Å) and 4 Cl (1 at 2.85, 2 at 2.96 and 1 at 3.02 Å)", "C": "2 N at 1.23 Å (180° apart)", "N1": "1 C at 1.23 Å, 1 Yb at 2.46 Å and 2 Ba at 2.73 Å", "N2": "1 C at 1.23 Å, 2 Yb at 2.51 Å and 1 Ba at 2.83 Å", "Cl1": "3 Yb (2 at 2.96 and 1 at 3.02 Å) and 1 Ba at 3.18 Å", "Cl2": "1 Yb at 2.85 Å and 3 Ba (1 at 3.07 and 2 at 3.10 Å)"}, "shortest_distances_of_other_pairs_Å": {"Yb–C": 3.17, "Ba–C": 3.43}, "lowest_mixture_of_other_formulas": [{"formula": "YbCN2", "space_group": "R-3m", "share_of_atoms": 0.571, "formation_energy_eV_per_atom": -0.968, "structure_is_by_analogy": true}, {"formula": "BaCl2", "space_group": "Fm-3m", "share_of_atoms": 0.429, "formation_energy_eV_per_atom": -2.951, "structure_is_from": "the Materials Project"}], "energy_above_that_mixture_meV_per_atom": 84}, "structure": {"cell": {"a": 9.657, "b": 4.237, "c": 7.375, "beta": 97.91}, "sites": [["Ba", "2a", 0, 0, 0], ["Yb", "2a", 0.3644, 0, 0.5432], ["C", "2a", 0.677, 0, 0.7411], ["N", "2a", 0.5612, 0, 0.7926], ["N", "2a", 0.7928, 0, 0.6886], ["Cl", "2a", 0.0511, 0, 0.4354], ["Cl", "2a", 0.3118, 0, 0.1528]], "relaxed_in": "r²SCAN", "before_relaxation": {"source": "a calculated one from the Open Quantum Materials Database", "space_group": "Cm", "cell": {"a": 9.703, "b": 4.199, "c": 7.308, "beta": 98.23}, "sites": [["Ba", "2a", 0, 0, 0], ["Yb", "2a", 0.3679, 0, 0.5383], ["C", "2a", 0.679, 0, 0.7361], ["N", "2a", 0.5635, 0, 0.7886], ["N", "2a", 0.7946, 0, 0.6826], ["Cl", "2a", 0.0522, 0, 0.4326], ["Cl", "2a", 0.3087, 0, 0.1432]]}}, "notes_on_the_results": {"notes": ["Through its 3 N and 4 Cl, Ba shares edges with 2 Ba and 5 Yb, and corners with 4 Ba. Through its 3 N and 4 Cl, Yb shares edges with 5 Ba and 2 Yb, and corners with 4 Yb. That count leaves out C.", "The BaCl₂ in the mixture lies 4 meV per atom below its usual form, which is in space group Pnma (COD 1528836).", "No moments survive from a start with parallel spins.", "The band gap is indirect, from the zone-boundary point k = (1, 0, 0) to Γ. The least direct gap lies at the zone-boundary point k = (1, 0, 0). r²SCAN puts ytterbium's filled 4f states too high, so the real gap may be much wider than r²SCAN's. Here k is in the reciprocal axes of the conventional cell."]}, "run_times": {"relaxation_and_ground_state": ["The learned potential PET-MAD, first guess at the structure, which DFT may not use (7 atoms): 11 s on 4 vCPUs (Intel Xeon).", "Our DFT code, r²SCAN single point, 4 runs (7 atoms): from 19 s (100 k-points) to 30 s (288 k-points) on 4 vCPUs (Intel Xeon), summing to 1.7 min.", "Our DFT code, r²SCAN relaxation (7 atoms, 120 k-points, 6 steps): 35 s on 4 vCPUs (Intel Xeon).", "Our DFT code, r²SCAN single point with band energies (7 atoms, 180 k-points, bands at 234 k-points): 7 s on 16 vCPUs (AMD EPYC).", "Our DFT code, r²SCAN single point with band energies (7 atoms, 180 k-points, bands at 27 k-points): 25 s on 4 vCPUs (Intel Xeon).", "Our DFT code, r²SCAN+SOC single point with band energies, 2 runs (7 atoms, 100 k-points): 18 s (bands at 11 k-points) and 26 s (with a search for the band edges over many further k-points) on 16 vCPUs (Intel Xeon).", "Together these used 25 vCPU-minutes."]}}